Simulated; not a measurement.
{"formula": "Ba2FeSnO6", "space_group": "P4/mmm", "property": "band gap", "method": {"name": "HSE06, without phonons or spin–orbit coupling", "program": "dft", "known_error": "In our tests HSE06 and r²SCAN disagreed on which magnets are half-metals, as on Co₂MnSi and Co₂FeSi, and we have no test of one spin's gap against measurement."}, "notes": ["HSE06 exaggerates a metal's splitting of the spins, and can make a half-metal of one that really has no such gap, or no moments.", "The calculation keeps the crystal's symmetry, so it could miss a gap that needs orbitals or charges to order, or atoms to pair.", "The remaining notes are on the crystal's structure and ground state.", "r²SCAN+U can choose the wrong magnetic order, or give one to a crystal that really has none."], "caution": "The crystal's structure or ground state is in some doubt; see the notes after the results.", "structure": {"cell": {"a": 4.067, "c": 8.042}, "sites": [["Ba", "2g", 0, 0, 0.2382], ["Fe", "1c", 0.5, 0.5, 0], ["Sn", "1d", 0.5, 0.5, 0.5], ["O", "2e", 0, 0.5, 0.5], ["O", "2f", 0, 0.5, 0], ["O", "2h", 0.5, 0.5, 0.2389]], "relaxed_in": "r²SCAN+U (U = 2.5 eV on Fe)", "starting_structure": "a calculated one, made by putting other elements into a structure from the Materials Project or the Crystallography Open Database and relaxing it with the learned potential PET-OMat"}, "values": {"band_gap_eV": 0.0, "gap_of_one_spin_eV": 2.26, "sizes_of_the_largest_moments_within_atomic_spheres_μB": {"Fe": 3.59}}, "ground_state": {"method": "r²SCAN+U", "program": "dft", "energy_above_hull_meV_per_atom": 41, "band_gap_eV": 0.0, "band_gap_with_spin_orbit_eV": 0.0, "magnetic_order": "ferromagnetic", "kind_of_order_is_decided_in_this_method": false}, "notes_on_the_results": {"notes": ["It is a half-metal in HSE06: the minority spin has a gap of 2.26 eV, with the Fermi level about 0.9 eV above the gap's lower edge.", "In r²SCAN+U it is a half-metal too.", "The remaining notes are on the crystal's structure and ground state.", "The magnetic order is undecided, since the lowest states are too close to rank with confidence.", "The Fe ions lie on a symmetry axis and, by a rough count from the net moment, may have their d level partly filled, and no run started from a Jahn–Teller distortion that alternates from ion to ion. So r²SCAN+U could have missed a gap that needs such a distortion, or an order of the orbitals or charges.", "The crystal comes out as a metal with its U, which suits insulators: a U favours moments, and an order of charges or orbitals that would open a gap can be missed."]}, "run_times": {"this_property": ["HSE06 single point with band energies, 2 runs (10 atoms, 128 k-points, bands at 3 k-points, spin-polarised): 2.1 to 2.2 min each on 16 vCPUs (AMD EPYC).", "PBEsol+U single point, 2 runs (10 atoms, 18 k-points, spin-polarised): 5 to 6 s each on 4 vCPUs (Intel Xeon 6975P-C).", "PBEsol+U search for the lowest filling of the orbitals (10 atoms, 18 k-points, spin-polarised, light settings): 4 s on 4 vCPUs (Intel Xeon 6975P-C).", "Together these used 70 vCPU-minutes."]}}